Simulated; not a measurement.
{"formula": "W2MoS6", "space_group": "P-6m2", "property": "effective masses", "method": {"name": "r²SCAN+rVV10 without spin–orbit coupling or phonons, as the bare bands' conductivity masses, averaged over each edge's carriers at 300 K", "program": "The DFT code and BoltzTraP2 26.3.1", "known_error": "In our tests against HSE06 with spin–orbit coupling, r²SCAN's mean masses were 8% off for the electrons of 12 semiconductors and 13% off for the holes of nine, which were mostly too light."}, "notes": ["A carrier's mass is the harmonic mean over directions.", "The distance to the next band is the least at one k-point, among the states within 0.1 eV of the edge.", "Spin–orbit coupling on its heavy atoms can change the masses markedly."], "caution": "The crystal's structure or ground state is in some doubt; see the notes after the results.", "structure": {"cell": {"a": 3.17, "c": 19.291}, "sites": [["W", "2g", 0, 0, 0.3231], ["Mo", "1c", "1/3", "2/3", 0], ["S", "2g", 0, 0, 0.0807], ["S", "2h", "1/3", "2/3", 0.2421], ["S", "2h", "1/3", "2/3", 0.4041]], "relaxed_in": "r²SCAN+rVV10", "starting_structure": "a calculated one from the Alexandria database"}, "values": {"electron_mass_mₑ": 0.72, "electron_masses_by_direction_mₑ": {"in the ab plane": 0.48, "along c": 33}, "electron_density_of_states_mass_mₑ": 1.6, "effective_density_of_conduction_states_at_300_K_per_cm3": 5.3e+19, "conduction_bottom_at": "K", "distance_to_the_next_conduction_band_eV": 0.37, "hole_mass_mₑ": 0.77, "hole_masses_by_direction_mₑ": {"in the ab plane": 0.77, "along c": 0.78}, "hole_density_of_states_mass_mₑ": 0.74, "effective_density_of_valence_states_at_300_K_per_cm3": 1.6e+19, "valence_top_at": "A", "distance_to_the_next_valence_band_eV": 0.08}, "ground_state": {"method": "r²SCAN+rVV10", "program": "dft", "energy_above_hull_meV_per_atom": 8, "magnetic_order": "none"}, "notes_on_the_results": {"notes": ["The remaining notes are on the crystal's structure and ground state.", "At its size, the gap in r²SCAN+rVV10 is typically 20 to 40% too narrow, by our tests, and can be under half the real one."]}, "run_times": {"this_property": ["r²SCAN+rVV10 single point with band energies, 4 runs (9 atoms, 98 k-points): from 9 s (bands at 1 k-point) to 17 s (bands at 44 k-points) on 4 vCPUs (AMD EPYC), summing to 50 s.", "r²SCAN+rVV10 single point with band energies, 3 runs (9 atoms, 98 k-points): from 10 s (bands at 145 k-points) to 11 s (bands at 320 k-points) on 16 vCPUs (AMD EPYC), summing to 32 s.", "BoltzTraP2, band interpolation and Boltzmann transport (9 atoms, 5 bands, 211 irreducible k-points): 35 s on 4 vCPUs (Intel Xeon).", "Together these used 14 vCPU-minutes."]}}